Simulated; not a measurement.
{"formula": "Fe2NiPt3", "space_group": "Cmmm", "property": "magnetocrystalline anisotropy and orbital moments", "method": {"name": "r²SCAN with spin–orbit coupling, in the projected form, by second variation, summed by tetrahedra", "program": "dft", "known_error": "On 20 ferromagnetic metals in our tests, given their measured structures and orders, it had the measured easy direction for 16 and the anisotropy constant within a factor of two for 10, but another order can reverse its sign. r²SCAN has no unique form for spins that can tilt. On 60 random magnets with small cells, in the DFT code but with smearing, older PAW data and coarser k-meshes, the spin–orbit part in its multicollinear form, which we trust less, differed from the projected form's by a median of 21%, and had the other sign for 6. In the projected form, second variation came within 10% of self-consistent runs for 56 of the 58 of those that had both."}, "notes": ["The anisotropy field is 2K/M, the magnetic hardness is √(K/μ₀M²), and the bound on the energy product is for a coercivity as large as that field.", "The anisotropy is for 0 K, and includes the dipolar energy. We haven't tested the orbital moments against measurements.", "An element's sites are numbered as they come in the structure.", "The remaining notes are on the crystal's structure and ground state.", "r²SCAN puts the magnetic metals Cr, Fe and Co too low in energy beside many of their compounds, so one that has been made can seem unstable, most of all where that element is among its competing phases.", "r²SCAN can give a metal moments that are too large, or that the real one lacks, and can choose the wrong order."], "caution": "Some of these results are doubtful; see the notes after them.", "values": {"anisotropy_constant_MJ_per_m3": 0.88, "anisotropy_energy_meV_per_magnetic_atom": 0.15, "easy_axis": "c", "hard_axis": "b", "direction_is_clear_of_the_k_point_error": true, "anisotropy_field_T": 1.8, "magnetic_hardness_parameter": 0.84, "bound_on_the_energy_product_kJ_per_m3": 311, "spin_magnetisation_T": 1.25, "orbital_moments_μB": {"spins along c": {"Fe": 0.073, "Ni": 0.045, "Pt1": 0.089, "Pt2": 0.093}, "spins along a": {"Fe": 0.084, "Ni": 0.034, "Pt1": 0.095, "Pt2": 0.097}}}, "structure": {"cell": {"a": 3.87, "b": 11.59, "c": 3.659}, "sites": [["Fe", "4i", 0, 0.3365, 0], ["Ni", "2a", 0, 0, 0], ["Pt", "2c", 0.5, 0, 0.5], ["Pt", "4j", 0, 0.1665, 0.5]], "relaxed_in": "r²SCAN", "starting_structure": "a calculated one from the Alexandria database"}, "ground_state": {"method": "r²SCAN", "program": "dft", "energy_above_hull_meV_per_atom": 8, "magnetic_order": "ferromagnetic"}, "notes_on_the_results": {"notes": ["Spin–orbit coupling is added to the collinear state by second variation. In r²SCAN the spin moments within atomic spheres are Fe 3.41, Ni 0.95, Pt1 0.45, Pt2 0.44 μB. The magnetic atoms are taken to be those of Fe and Ni.", "The easiest direction is c. Spins along a cost 0.151 meV per magnetic atom more, and along b, the hardest, 0.251. The barrier between the first two is K = 0.88 MJ/m³, to within about 0.15 from the k-points and how they are summed.", "In meV per magnetic atom, the energy along a less that along c is made of +0.216 from spin–orbit coupling in second variation with smearing, −0.050 from removing the smearing and −0.016 from the dipolar fields between the atoms (without a sample's shape). Half the change in each element's spin–orbit energy is Fe −0.370, Ni +0.018, Pt +0.554. That splits what two elements cause together equally between them, and would add up to the first part if second order were exact.", "Orbital moments are means over a site's atoms, projected on orthogonalised (Löwdin) atomic orbitals, in second variation, and positive where parallel to the atom's spin.", "The elements' parts nearly cancel, so second variation may be far off a self-consistent result.", "The dipolar part is summed over the spin density of the run without spin–orbit coupling. It leaves out each atom's field on itself, taking an atom to be all the points that lie nearest to it. With touching spheres as the atoms, it would be −0.015 meV per magnetic atom, in place of −0.016.", "In its projected form, r²SCAN sees the spin density only along the direction that is being tested, so a tilt of the spins away from that direction has no exchange field.", "The finest k-mesh has 16,200 points. The directions' energies are summed on it by tetrahedra, which have no smearing but converge more slowly with the k-mesh. The density, the spin and orbital moments and the elements' shares have a Gaussian smearing of 0.1 eV. The PAW data and the cutoff, of 627 eV, are the defaults of the DFT code."]}, "run_times": {"this_property": ["r²SCAN single point (6 atoms, 600 k-points, spin-polarised): 68 s on 4 vCPUs (Intel Xeon).", "NumPy and SciPy, dipolar sum over the spin density: 5 s on 4 vCPUs (Intel Xeon).", "r²SCAN single point with force-theorem magnetic anisotropy, continued from the converged state, 2 runs (6 atoms, 600 k-points, spin-polarised): 7.2 min (4,800-point k-mesh for the non-self-consistent bands) and 18 min (16,200-point k-mesh for the non-self-consistent bands) on 4 vCPUs (Intel Xeon).", "Together these used 1.7 vCPU-hours."]}}